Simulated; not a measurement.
{"formula": "BaBe2Si2O7", "space_group": "Pnma", "property": "elastic stiffness", "method": {"name": "r²SCAN, from the stresses under strains of about 1% with the atoms relaxed, at 0 K", "program": "dft", "known_error": "In our tests of r²SCAN on semiconductors and insulators without moments, the bulk modulus was typically 6% from the measured one (167 crystals), and the shear modulus 4%, mostly too high (57)."}, "notes": ["The constants are the independent ones, in Voigt's notation, with x along a and y in the plane of a and b.", "The first three moduli are a polycrystal's, as Hill's means of Reuss's and Voigt's bounds, and they give the sound speeds and the Debye temperature. The hydrostatic bulk modulus is a single crystal's, in the limit of zero pressure. The minimum conductivity is Cahill's estimate of what vibrations alone would carry in the same solid fully disordered, at high temperature, and isn't the crystal's.", "An elastically stable crystal can still have unstable vibrations.", "The remaining notes are on the crystal's structure and ground state.", "The gap in r²SCAN is typically 20 to 30% too narrow, by our tests."], "structure": {"cell": {"a": 9.812, "b": 11.677, "c": 4.676}, "sites": [["Ba", "4c", 0.1517, 0.25, 0.2492], ["Be", "8d", 0.1627, 0.0007, 0.7013], ["Si", "8d", 0.0884, 0.6217, 0.199], ["O", "4c", 0.3548, 0.25, 0.7937], ["O", "8d", 0.0702, 0.1143, 0.7172], ["O", "8d", 0.108, 0.6126, 0.857], ["O", "8d", 0.1878, 0.5292, 0.3571]], "relaxed_in": "r²SCAN", "starting_structure": "a measured one from the Crystallography Open Database"}, "values": {"bulk_modulus_GPa": 93.2, "shear_modulus_GPa": 65.9, "young_modulus_GPa": 160, "poisson_ratio": 0.21, "elastically_stable": true, "elastic_constants_GPa": {"C11": 203, "C12": 56.7, "C13": 47.7, "C22": 163, "C23": 35.2, "C33": 199, "C44": 53.9, "C55": 69.1, "C66": 67.8}, "density_g_per_cm3": 4.01, "hydrostatic_bulk_modulus_GPa": 92.6, "bulk_modulus_bounds_GPa": [92.6, 93.8], "shear_modulus_bounds_GPa": [65.3, 66.5], "universal_anisotropy_index": 0.11, "bulk_over_shear_modulus": 1.41, "young_moduli_along_x_y_z_GPa": [177, 145, 184], "linear_compressibilities_along_x_y_z_per_TPa": [2.87, 4.35, 3.57], "longitudinal_sound_speed_km_per_s": 6.72, "transverse_sound_speed_km_per_s": 4.05, "mean_sound_speed_km_per_s": 4.48, "debye_temperature_K": 597, "minimum_lattice_thermal_conductivity_W_per_m_K": 1.7}, "measured": ["Measured on BaBe2Si2O7 (barylite, Pna21): density 4.046 g/cm³.", "Measured on BaBe2Si2O7 (barylite): density 4.027 g/cm³."], "ground_state": {"method": "r²SCAN", "program": "dft", "energy_above_hull_meV_per_atom": 0, "magnetic_order": "none"}, "run_times": {"this_property": ["r²SCAN relaxation in a fixed cell for the elastic constants, 7 runs (48 atoms, 40 k-points): from 24 s to 65 s (both of those: 5 steps) on 16 vCPUs, summing to 4.3 min."]}}